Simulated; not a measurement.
{"formula": "Mg5Bi", "space_group": "R32", "property": "Bader charges", "method": {"name": "r²SCAN, with Bader's analysis of the density", "program": "our DFT code", "known_error": "In our tests on over 100 crystals, our DFT code's and VASP's mean charges of an element differed by 0.01 e in the median, and by about 0.3 e at most, in perchlorates, where our DFT code's match a calculation with all the electrons."}, "notes": ["Sites are numbered by element in the order of the structure's list, and are given only where an element's atoms differ by 0.05 e or more.", "A Bader charge is not an oxidation state: in a salt it's usually smaller, and in an alloy it also counts how the atoms share the space.", "Our own script averages the atoms' charges, and gives any maximum of the density on a bond between two like atoms of a non-metal or metalloid to those atoms.", "Electrons between the atoms, as in an electride, count as an atom's unless the density has a maximum there.", "The values leave out spin–orbit coupling."], "caution": "The crystal's structure or ground state is in some doubt; see the notes after the results.", "structure": {"cell": {"a": 5.575, "c": 15.932}, "sites": [["Mg", "6c", 0, 0, 0.1695], ["Mg", "9d", 0.6691, 0, 0], ["Bi", "3b", 0, 0, 0.5]], "relaxed_in": "r²SCAN", "starting_structure": "a calculated one from the Alexandria database"}, "values": {"mean_charges_e": {"Mg": 0.51, "Bi": -2.57}, "charges_of_unlike_sites_e": {"Mg1": 0.32, "Mg2": 0.64}, "mean_basin_volumes_Å3": {"Mg": 18.0, "Bi": 53.2}}, "ground_state": {"method": "r²SCAN", "program": "our DFT code", "energy_above_hull_meV_per_atom": 117, "magnetic_order": "none"}, "notes_on_the_results": {"notes": ["The remaining notes are on the crystal's structure and ground state.", "Another structure of this formula, one from Alexandria in space group Cmmm, lies 41 meV per atom below the crystal."]}, "run_times": {"this_property": ["Our DFT code, r²SCAN single point with Bader charges (6 atoms, 675 k-points): 20 s on 4 vCPUs (Intel Xeon)."]}}